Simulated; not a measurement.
{"formula": "YGaO3", "space_group": "P6_3cm", "property": "spontaneous polarisation and its reversal", "method": {"name": "r²SCAN, by the Berry phase along a path from a relaxed non-polar structure, at 0 K", "program": "The DFT code, with our own scripts for that structure, the path, the branch and the barrier", "known_error": "In our tests on 22 ferroelectric phases, the polarisation at 0 K was typically 28% from the one measured at finite temperature and usually too high, by half or more in all five with barriers under 5 meV per atom. At worst it was 6.6 times the measured one in SrBi₂Ta₂O₉ and 3.5 times in Sn₂P₂S₆, or 1.9 and 2.3 times other published values, which we took up only after seeing those misses. No measurement tests the barrier or the field."}, "notes": ["The polarisation is the change from the reference, a non-polar structure halfway to the reversed crystal, on the one branch that the Berry phase follows over 5 points of a path from there to the crystal, which are interpolated and not relaxed. It is the charge that this route carries, and one that moves other atoms, or turns whole molecules, can give another size or the opposite sign.", "The reference was relaxed with its symmetry held, and is given with its own axes, origin and order of sites.", "The shifts of the crystal's sites run from the reference to the crystal, and are measured from the mean of the O atoms.", "The reference is the top of the path. Another route could be easier.", "The ideal field comes from the path's steepest slope of the energy against the polarisation, with the whole crystal turning over at once. Real crystals switch at far lower fields, by moving the walls between domains, if they don't break down first.", "The remaining notes are on the crystal's structure and ground state.", "A real form can lie above another if it is made at high pressure or temperature. DFT can also misrank two forms, as r²SCAN puts rutile above anatase, and hcp Co above bcc.", "The gap in r²SCAN is typically 20 to 30% too narrow, by our tests."], "caution": "The crystal's structure or ground state is in some doubt; see the notes after the results.", "structure": {"cell": {"a": 6.052, "c": 11.623}, "sites": [["Y", "2a", 0, 0, 0], ["Y", "4b", "1/3", "2/3", 0.0408], ["Ga", "6c", 0.3343, 0, 0.2743], ["O", "2a", 0, 0, 0.2957], ["O", "4b", "1/3", "2/3", 0.2566], ["O", "6c", 0.3071, 0, 0.1124], ["O", "6c", 0.3591, 0, 0.4353]], "relaxed_in": "r²SCAN", "starting_structure": "a calculated one from the Materials Project"}, "values": {"spontaneous_polarisation_μC_per_cm2": 6.5, "switching_barrier_upper_bound_meV_per_atom": 3.0, "polar_well_depth_upper_bound_meV_per_atom": 3.0, "ideal_switching_field_upper_bound_MV_per_cm": 9.2, "its_components_along_the_axes_μC_per_cm2": {"c": 6.5}, "quanta_between_branches_μC_per_cm2": {"c": 50.5}, "shifts_along_the_polarisation_Å": {"Y1": -0.01, "Y2": 0.09, "Ga": 0.02, "O1": 0.04, "O2": -0.07, "O3": 0.02, "O4": 0.01}, "reference_band_gap_eV": 3.41, "reference_energy_above_the_crystal_meV_per_atom": 3.0, "reference_structure": {"space_group": "P-3c1", "cell": {"a": 6.058, "c": 11.613}, "sites": [["Y", "2b", 0, 0, 0], ["Y", "4d", "1/3", "2/3", 0.0214], ["Ga", "6f", 0.332, 0, 0.25], ["O", "2a", 0, 0, 0.25], ["O", "4d", "1/3", "2/3", 0.2297], ["O", "12g", 0.027, 0.3472, 0.4117]]}}, "ground_state": {"method": "r²SCAN", "program": "dft", "energy_above_hull_meV_per_atom": 38, "magnetic_order": "none"}, "notes_on_the_results": {"notes": ["The path has a gap at every point that was calculated.", "Another reference, in space group P6_3/mmc, lies 17.7 meV per atom above the crystal. Its unrelaxed path's barrier is 17.7 meV per atom. It gives the same polarisation.", "The remaining notes are on the crystal's structure and ground state.", "Another structure of this formula, one built by analogy in space group Pnma, lies 7 meV per atom below the crystal."]}, "run_times": {"this_property": ["The learned potential PET-OMat, screening of polarisation-switching paths (30 atoms, 2 paths): 15 s on 4 vCPUs (AMD EPYC).", "r²SCAN relaxation, 2 runs (30 atoms): 14 s (32 k-points, 6 steps) and 28 s (36 k-points, 5 steps) on 16 vCPUs.", "r²SCAN single point (30 atoms, 144 k-points): 12 s on 16 vCPUs (Intel Xeon).", "r²SCAN single point, 2 runs: 11 s (10 atoms, 484 k-points) and 17 s (30 atoms, 144 k-points) on 4 vCPUs.", "r²SCAN single point with band energies (30 atoms, 36 k-points, bands at 46 k-points): 7 s on 16 vCPUs (AMD EPYC).", "r²SCAN single point with band energies, 3 runs: from 4 s (10 atoms, 98 k-points, bands at 58 k-points) to 9 s (30 atoms, 36 k-points, bands at 4 k-points) on 4 vCPUs, summing to 17 s.", "r²SCAN single point with Berry-phase polarisation, 10 runs (30 atoms, 48 k-points): 79 s to 2.3 min each on 4 vCPUs (Intel Xeon), summing to 17 min.", "Together these used 88 vCPU-minutes."]}}